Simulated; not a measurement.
{"material": "Al0.67Sc0.33N with B on 8.33% of the cation sites, as a (0001) film at +1% biaxial strain", "series": ["Wurtzites with 4 B on cation sites, in a cell of 48 formula units, as a film at +1% strain: the host changes", "Al0.67Sc0.33N with 4 B on cation sites, in a cell of 48 formula units, as a film: the strain changes", "Al0.67Sc0.33N with 4 X on cation sites, in a cell of 48 formula units, as a film at +1% strain: the element X changes", "Al0.67Sc0.33N with n B on cation sites, in a cell of 48 formula units, as a film at +1% strain: the number n changes"], "method": "Plane-wave PAW DFT in our DFT code, with static nuclei, in a neutral periodic cell of 48 formula units, Al28Sc16B4N48. Structures were searched with the learned potential PET-MAD, which also proposed the steps, and relaxed on r²SCAN+rVV10's forces at the k-point (¼, ¼, ¼). Values in r²SCAN, PBEsol and LDA are each relaxed again in that functional, on its own lattice, and HSE06's are single points on the r²SCAN+rVV10 structures. Energies, gaps and charges are taken on four k-points that include Γ, after a search for lower electronic states, which also tries spin in the main method, and in the others if the gap is narrow. A gap is between the last filled and the first empty level there, a defect's included. The smooth cutoff is centred at 570 eV, or 510 eV in HSE06. The film is a bulk cell with no surfaces, whose plane is held at this strain from the same composition's stress-free wurtzite phase (positive is tensile). Its height is free. The cations are in one fixed quasi-random arrangement. Coordinations are Hoppe's effective ones, with their weighted bond lengths. The layered structure is the wurtzite's own cell, relaxed with each column's mean buckling held at zero, so it needn't be a minimum. Two cells' levels are lined up by the mean electrostatic potential at their N atoms. There is no vibrational, surface or interface energy.", "known_errors": ["The checks against measurements give mean differences, for r²SCAN+rVV10 unless another method is named. Our marks were set beforehand. A value's is in brackets, and changes between compositions or stresses have to be within 50% of their size, with 80% going the right way.", "The lattice constant a, against AlScN and GaScN films: 0.8% off on 13 values (mark 1%); the changes are 31% off; 9 of 9 go the right way. This met our marks.", "The ratio c/a, against AlScN, AlBN, GaScN and ZnMgO films: 0.9% off on 20 values (mark 1.5%); the changes are 33% off; 12 of 12 go the right way. This met our marks.", "The HSE06 gap, against AlScN, AlBN, AlYN and ZnMgO films: 12% off on 13 values (mark 10%); the changes are 39% off; 7 of 8 go the right way. This missed our marks.", "The dopant's share past which rock salt is lower than wurtzite, against where it first appears in films: 33% off on 4 values (mark 25%). This missed our marks. It's 49% against 35 to 40% in AlScN, 37% against 58% in ZnMgO, and 19% against 30% in AlCrN.", "Other dopants weren't checked, nor the effects of vacancies or strain.", "VASP's r²SCAN+rVV10 differs by 1% on 7 energies (of 339 meV per formula unit on average).", "In undoped crystals, on 33 energies (of 350 meV per formula unit on average), the differences from the RPA are 3% for r²SCAN+rVV10, 5% for r²SCAN, 9% for PBEsol, 6% for LDA and 4% for HSE06.", "A doped cell's stress-free phases are searched twice, the second time harder. So a lower form may remain.", "Another quasi-random arrangement of the dopants changed 36 energies between phases by 5% on average, and 27 meV per formula unit at most."], "energy_over_the_wurtzite_phase_meV_per_formula_unit": {"layered hexagonal (held flat)": {"r²SCAN+rVV10": 162.6, "r²SCAN": 171.4, "PBEsol": 131.5, "LDA": 126.1, "HSE06": 165.3, "methods_agree_on_the_sign": "yes"}}, "lowest_of_these": {"r²SCAN+rVV10": "wurtzite", "r²SCAN": "wurtzite", "PBEsol": "wurtzite", "LDA": "wurtzite", "HSE06": "wurtzite"}, "changes": {"from": "Al0.67Sc0.33N with B on 8.33% of the cation sites, as a (0001) film at 0% biaxial strain", "the layered hexagonal (held flat) phase's energy over the wurtzite phase's, in meV per formula unit": {"r²SCAN+rVV10": -29.2, "r²SCAN": -29.3, "PBEsol": -26.1, "LDA": -26.2, "HSE06": -27.3, "methods_agree_on_the_sign": "yes"}, "the wurtzite phase's gap, in eV": {"r²SCAN+rVV10": -0.09, "r²SCAN": -0.08, "PBEsol": -0.1, "LDA": -0.11, "HSE06": -0.09, "methods_agree_on_the_sign": "yes"}, "the wurtzite phase's last filled and first empty levels, in eV": {"HSE06": [0.05, -0.04]}}, "phases": {"wurtzite": {"search": "PET-MAD relaxed 17 starts, of which 17 kept this phase, and r²SCAN+rVV10 refined 1.", "r²SCAN+rVV10": {"a_A": 3.278, "c_A": 4.856, "c_over_a": 1.481, "mean_u": 0.4081, "least_and_most_buckling_of_a_column_A": [-0.09, 0.77], "volume_per_cation_site_A3": 22.59, "by_element": {"Al": {"coordination": 4.0, "bond_A": 1.909, "bader_charge_e": 2.49}, "Sc": {"coordination": 4.1, "bond_A": 2.099, "bader_charge_e": 1.89}, "B": {"coordination": 2.9, "bond_A": 1.512, "bader_charge_e": 2.24}, "N": {"coordination": 3.2, "bond_A": 1.85, "bader_charge_e": -2.27}}, "mean_stress_in_the_plane_GPa": 2.8}, "r²SCAN": {"a_A": 3.28, "c_A": 4.878}, "PBEsol": {"a_A": 3.284, "c_A": 4.821}, "LDA": {"a_A": 3.261, "c_A": 4.761}, "gap_eV": {"r²SCAN+rVV10": 2.69, "r²SCAN": 2.71, "PBEsol": 2.25, "LDA": 2.21, "HSE06": 3.55}}, "layered hexagonal (held flat)": {"r²SCAN+rVV10": {"a_A": 3.278, "c_A": 4.548, "c_over_a": 1.388, "mean_u": 0.5, "least_and_most_buckling_of_a_column_A": [0.0, 0.0], "volume_per_cation_site_A3": 21.16, "by_element": {"Al": {"coordination": 3.7, "bond_A": 1.895, "bader_charge_e": 2.51}, "Sc": {"coordination": 4.4, "bond_A": 2.08, "bader_charge_e": 1.87}, "B": {"coordination": 2.7, "bond_A": 1.478, "bader_charge_e": 2.25}, "N": {"coordination": 3.2, "bond_A": 1.84, "bader_charge_e": -2.27}}, "mean_stress_in_the_plane_GPa": -8.6}, "r²SCAN": {"a_A": 3.28, "c_A": 4.571}, "PBEsol": {"a_A": 3.284, "c_A": 4.509}, "LDA": {"a_A": 3.261, "c_A": 4.452}, "gap_eV": {"r²SCAN+rVV10": 1.85, "r²SCAN": 1.91, "PBEsol": 1.4, "LDA": 1.31, "HSE06": 2.66}, "last_filled_and_first_empty_levels'_shifts_from_the_wurtzite_phase_eV": {"HSE06": [0.61, -0.27]}}}, "r²SCAN+rVV10_structure_of_the_wurtzite_phase": {"cell_A": [[9.833, 0.0, 0.0], [0.0, 11.354, 0.0], [0.0, 0.0, 9.711]], "fractional_positions": {"Al": "0.0057 0.0078 0.0024; 0.1696 0.2467 0.0127; 0.9991 0.1621 0.2573; 0.9976 0.0109 0.5109; 0.1519 0.2599 0.4953; 0.9947 0.1874 0.7544; 0.1704 0.9352 0.2579; 0.9918 0.4954 0.5031; 0.0092 0.6721 0.7403; 0.1643 0.9245 0.7521; 0.3370 0.1728 0.2661; 0.5069 0.4076 0.2632; 0.5136 0.2489 0.5070; 0.3361 0.4997 0.0188; 0.5015 0.7443 0.9982; 0.5165 0.9200 0.2639; 0.5155 0.7442 0.5149; 0.5105 0.9078 0.7492; 0.8396 0.2403 0.9988; 0.6754 0.1602 0.2599; 0.6797 0.9962 0.5083; 0.8309 0.2556 0.5061; 0.6738 0.1621 0.7528; 0.8502 0.9152 0.2635; 0.6865 0.4945 0.5127; 0.8293 0.7487 0.5089; 0.6801 0.6511 0.7621; 0.8461 0.9188 0.7523", "Sc": "0.1492 0.4227 0.2236; 0.0040 0.4864 0.9333; 0.1593 0.7547 0.0199; 0.1541 0.7579 0.4657; 0.3421 0.0021 0.9961; 0.5101 0.2601 0.9986; 0.3432 0.0009 0.4932; 0.3231 0.1784 0.7344; 0.5027 0.4218 0.7386; 0.3493 0.6762 0.2481; 0.3292 0.4901 0.4741; 0.3203 0.6622 0.7364; 0.6781 0.9930 0.9991; 0.8246 0.4180 0.2278; 0.8414 0.7401 0.9967; 0.6751 0.6655 0.2468", "B": "0.1620 0.4226 0.6968; 0.9481 0.6498 0.2772; 0.7899 0.3866 0.7782; 0.6106 0.5208 0.0224", "N": "0.0027 0.0034 0.1993; 0.1665 0.2315 0.2082; 0.9909 0.1708 0.4536; 0.1423 0.4148 0.4376; 0.0026 0.0171 0.7034; 0.1419 0.2864 0.6923; 0.0070 0.1708 0.9479; 0.1796 0.4105 0.0003; 0.9733 0.5403 0.2005; 0.1819 0.7741 0.2318; 0.9724 0.6547 0.4326; 0.1549 0.9400 0.4501; 0.0413 0.5064 0.6981; 0.1544 0.7673 0.6909; 0.0069 0.6637 0.9288; 0.1617 0.9274 0.9480; 0.3493 0.0080 0.2277; 0.5079 0.2455 0.2166; 0.3329 0.1891 0.4686; 0.5267 0.4110 0.4616; 0.3410 0.9910 0.7109; 0.5162 0.2451 0.7054; 0.3300 0.1787 0.9474; 0.5062 0.4448 0.9553; 0.3470 0.4909 0.2258; 0.5185 0.7686 0.1918; 0.3476 0.6733 0.4701; 0.5261 0.9051 0.4593; 0.3029 0.4731 0.6924; 0.5195 0.7384 0.7092; 0.3371 0.6610 0.9716; 0.5089 0.8993 0.9407; 0.6814 0.9970 0.2158; 0.8374 0.2364 0.1934; 0.6729 0.1615 0.4569; 0.8342 0.4129 0.4445; 0.6770 0.9970 0.7059; 0.8228 0.2653 0.7031; 0.6793 0.1652 0.9450; 0.8257 0.3910 0.9222; 0.6411 0.4950 0.1695; 0.8630 0.7501 0.2153; 0.6720 0.6577 0.4625; 0.8433 0.9146 0.4608; 0.7058 0.4862 0.7075; 0.8360 0.7472 0.7067; 0.6545 0.6392 0.9635; 0.8568 0.9167 0.9451"}}, "run_times": ["one phase's search with PET-MAD, and its r²SCAN+rVV10 relaxations in our DFT code, 2 runs (96 atoms): 232 to 321 s each on 8 vCPUs (AMD EPYC).", "one phase's r²SCAN+rVV10 relaxations in our DFT code as a clamped film, with starts and steps from PET-MAD (96 atoms): 236 s on 8 vCPUs (AMD EPYC).", "one route's r²SCAN+rVV10 relaxations and elastic bands in our DFT code, with starts and steps from PET-MAD (96 atoms): 279 s on 8 vCPUs (AMD EPYC).", "r²SCAN+rVV10 single points in our DFT code, with a search for lower electronic states and Bader charges (96 atoms): 166 s on 16 vCPUs (Intel Xeon).", "the phases, bands and saddle relaxed again in r²SCAN, in our DFT code, with steps from PET-MAD (96 atoms): 95 s on 8 vCPUs (AMD EPYC).", "r²SCAN single points in our DFT code, with a search for lower electronic states (96 atoms): 153 s on 16 vCPUs (Intel Xeon).", "the phases, bands and saddle relaxed again in PBEsol, in our DFT code, with steps from PET-MAD (96 atoms): 116 s on 8 vCPUs (AMD EPYC).", "PBEsol single points in our DFT code, with a search for lower electronic states (96 atoms): 69 s on 16 vCPUs (Intel Xeon).", "the phases, bands and saddle relaxed again in LDA, in our DFT code, with steps from PET-MAD (96 atoms): 318 s on 8 vCPUs (Intel Xeon).", "LDA single points in our DFT code, with a search for lower electronic states (96 atoms): 62 s on 16 vCPUs (Intel Xeon).", "HSE06 single points in our DFT code, with a search for lower electronic states (96 atoms): 21 s on one H100."]}